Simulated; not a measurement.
{"formula": "PbS2", "space_group": "Pa-3", "property": "large polarons", "method": {"name": "r²SCAN+rVV10, by Fröhlich's model and Feynman's solution of it, from the band masses, the Born charges and the vibrations at Γ, with the response to a field in r²SCAN", "program": "dft", "known_error": "In our tests on six simple semiconductors and halides, the electrons' coupling lay within 20% of the value that follows from measurements in five (listed by Devreese, arXiv:cond-mat/0004497) and was half of it in CuCl (whose measured phonon we took from memory), and holes, edges of d or f bands and compounds of Pb, Bi or Po weren't tested."}, "notes": ["The values leave out spin–orbit coupling.", "The remaining notes are on the crystal's structure and ground state.", "Without spin–orbit coupling, the gap in r²SCAN+rVV10 of a compound of Pb, Bi or Po can be far wider than the real one, as it is in PbTe and Bi₂Te₃.", "With spin–orbit coupling a gap in r²SCAN+rVV10 is usually too narrow, so it needn't be nearer the real one than the gap without."], "caution": "Some of these results are doubtful; see the notes after them.", "structure": {"cell": {"a": 6.885}, "sites": [["Pb", "4a", 0, 0, 0], ["S", "8c", 0.4128, 0.4128, 0.4128]], "relaxed_in": "r²SCAN+rVV10", "starting_structure": "a calculated one from the Open Quantum Materials Database"}, "values": {"electron_frohlich_coupling": null, "electron_polaron_binding_meV": null, "electron_polaron_mass_m_e": null, "hole_frohlich_coupling": null, "hole_polaron_binding_meV": null, "hole_polaron_mass_m_e": null, "mean_longitudinal_polar_phonon_meV": null}, "ground_state": {"method": "r²SCAN+rVV10", "program": "dft", "energy_above_hull_meV_per_atom": 73, "magnetic_order": "none"}, "notes_on_the_results": {"notes": ["A vibration at Γ is too near zero to tell whether the crystal would distort. It lies at 17i cm⁻¹, and its kinetic energy is 85% S and 15% Pb. The model can't be solved with that vibration. ε∞, which doesn't depend on the vibrations, is 8.77.", "The remaining notes are on the crystal's structure and ground state.", "Another structure of this formula, one from the Materials Project in space group I4/mcm, lies 46 meV per atom below the crystal."]}, "run_times": {"this_property": ["r²SCAN+rVV10 finite-difference Γ-point phonons with their ground state, 2 runs (12 atoms): 19 s (5×5×5 k-mesh) and 53 s (250 k-points) on 16 vCPUs (AMD EPYC).", "r²SCAN DFPT permittivity and Born charges with their ground state (12 atoms, 5×5×5 k-mesh, further k-points of its own for the field's response): 23 s on 16 vCPUs (AMD EPYC).", "r²SCAN+rVV10 single point with band energies, 2 runs (12 atoms, 5×5×5 k-mesh): 7 s (bands at 99 k-points) and 8 s (bands at 56 k-points) on 16 vCPUs (AMD EPYC).", "r²SCAN+rVV10 single point with band energies, 3 runs (12 atoms, 5×5×5 k-mesh): from 7 s (bands at 1 k-point) to 8 s (bands at 7 k-points) on 4 vCPUs (AMD EPYC), summing to 22 s.", "Together these used 31 vCPU-minutes."]}}